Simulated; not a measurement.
{"property": "adsorption energy beyond DFT", "adsorbate": "SiCl4", "adsorbate_name": "silicon tetrachloride", "adsorbate_formula": "Cl4Si", "surface": "bare bixbyite In₂O₃(111)", "series": ["Adsorption of the chlorosilanes on bare bixbyite In₂O₃(111), changing the number of Cl", "Adsorption of the methylchlorosilanes on bare bixbyite In₂O₃(111), changing the number of Cl", "Adsorption of the compounds SiX4 on bare bixbyite In₂O₃(111), changing the ligands", "Adsorption of the compounds MCl4 on bare bixbyite In₂O₃(111), changing the central atom M", "Adsorption of SiCl4 on bare oxides, changing the oxide", "Adsorption of SiCl4 on bixbyite In₂O₃(111), changing how the surface is ended"], "definition": "The energy of the slab with one adsorbate, less those of the relaxed clean slab and the free adsorbate, so that a negative one means binding. It has no zero-point, thermal or spin–orbit term.", "slab": "The slab was cut from the bulk crystal, with 3 trilayers, of which the lowest is held. Its back is bare and relaxed. Its cell has 72 O and 48 In, and one adsorbate on one side, which is 0.56 per nm².", "structures": "A value beyond DFT is from single points on r²SCAN+rVV10's lattice and structures, and not at its own minimum. The structure with the adsorbate is the lowest found in which it stays whole, from poses that learned potentials proposed. Its Cl is near enough to the surface's In for a long or partial bond.", "methods": {"RPA": "Exact exchange and the RPA's correlation on PBEsol's orbitals, with PAW, cutoffs of 570 eV for the orbitals and 200 eV for the response, and the DFT code's own corrections for that cutoff and for the mesh. It takes the whole slab, without spin, in a cell 24 Å high, with the Γ point, and the free adsorbate in a box. rSE adds renormalised single excitations.", "the functionals": "Plane-wave PAW DFT, with a dipole correction and Gaussian smearing of 0.01 eV, extrapolated to none. r²SCAN+rVV10 relaxed the slabs at a cutoff of 570 eV with the Γ point. rev-vdW-DF2, RPBE-D3, HSE06-D3 and ωB97M-V are self-consistent single points on those structures, at 510 eV (570 for ωB97M-V). D3 is the dftd3 library's, with zero damping for RPBE and Becke–Johnson damping for HSE06. The free adsorbate is in a box, at Γ. The DFT code's cutoffs are the middle of a smooth edge, and its single points have its search for lower electronic states. The slab's runs have no spin, and that with the adsorbate was tested for a magnetic state."}, "known_errors": {"beyond DFT": "This sort of face and adsorbate is unchecked against measurements. Against 25 measured energies of small molecules on bare MgO, TiO₂ and ZnO, RPA+rSE erred by 0.15 eV (24%) on average, nearly all by binding too strongly, which met our marks; RPA erred by 0.09 eV (15%) on average, which met our marks; r²SCAN+rVV10 erred by 0.12 eV (20%) in the same cases. In 76 adsorptions on covalent faces, mostly weak ones (with a median of 0.4 eV), correcting a cluster to CCSD(T) moved RPA+rSE by 0.03 eV (6%) on average, and the RPA alone lay 0.09 eV (17%) from the result. In tests of convergence alone, a finer mesh or a higher response cutoff moved the RPA by 0.01 eV (1%) on average.", "the functionals": "Against 25 measured energies of small molecules on bare MgO, TiO₂ and ZnO, r²SCAN+rVV10 passed our check. It missed them by 0.12 eV on average (20% of their mean), always binding too strongly, and changes between like cases by 0.08 eV (23%). The other methods' errors in the energies were 9% in rev-vdW-DF2, 17% in RPBE-D3, 24% in HSE06-D3 and 19% in ωB97M-V. None of those adsorbates had Cl or Si, so this case counts as unchecked. In 76 adsorptions of molecules on silicon and, less often, its oxide and nitride, mostly weak ones, the mean differences from our values corrected to CCSD(T) were 8% (0.05 eV) for r²SCAN+rVV10, 10% for rev-vdW-DF2, 12% for ωB97M-V, 15% for RPBE-D3 and 17% for HSE06-D3. In 70 random cases, two searches that were at least as thorough as this one differed by over 0.05 eV in five (by up to 1.2 eV, or about 50%), and in a sixth only one of them found a minimum with the molecule whole. So a lower structure is missed in a few per cent or more. In 25 cases, 1.3 to 2 times the area moved the energy by 0.02 eV on average (1%), and 0.19 at most. In 27 cases on nine crystalline faces, a slab half as thick again moved it by 0.01 eV on average (1%) and 0.08 at most, but on rutile TiO₂(110) the thickness moved it by up to 0.3 eV (12%)."}, "notes": ["In r²SCAN+rVV10 the search also met a lower product of a reaction, so the whole adsorbate is at best metastable."], "adsorption_energy_eV": {"RPA+rSE": -0.69, "RPA": -0.52, "r²SCAN+rVV10": -0.73, "rev-vdW-DF2": -0.53, "RPBE-D3": -0.54, "HSE06-D3": -0.84, "ωB97M-V": -0.77}, "agreement": "All the methods agree on the sign.", "parts_of_RPA+rSE_eV": {"without_correlation": 0.5, "RPA_correlation": -1.02, "single_excitations": -0.17}, "structure": {"about": "In Å, from the slab's nearest atom, with z along the outward normal.", "cell_ang": [[14.324, 0.0, 0.0], [-7.162, 12.405, 0.0], [0.0, 0.0, 29.0]], "adsorbate": ["Si 0.90 -2.00 3.54", "Cl 0.21 -0.15 3.08", "Cl 1.03 -2.20 5.54", "Cl -0.35 -3.44 2.82", "Cl 2.74 -2.22 2.70"], "nearest_atoms_of_the_slab": ["In 0.00 0.00 0.00", "O 3.94 -4.27 0.57", "In 2.20 -3.39 -0.22", "O -1.79 -0.90 0.57", "O -0.08 2.07 0.64", "In -1.66 -2.83 -0.23", "O 5.49 -1.04 1.11", "O 0.47 -2.22 -0.29", "O 3.60 -1.81 -0.76", "In 4.00 0.10 0.14", "O -1.80 -4.91 -0.26"]}, "run_times": ["the RPA on PBEsol's orbitals, in the DFT code, 2 runs (120 to 125 atoms): 126 to 142 s each on one H200.", "the RPA on PBEsol's orbitals, for the free adsorbate, in the DFT code (5 atoms): 21 s on one H100."]}